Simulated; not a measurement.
{"formula": "Y4O4S3", "space_group": "Amm2", "property": "band gap", "method": {"name": "HSE06, without phonons or spin–orbit coupling, but for the values that name the coupling", "program": "dft", "known_error": "In our tests on 150 semiconductors to which it gave 1 to 4 eV, HSE06 missed the measured gap by 0.3 eV on average, and was up to about 1 eV too narrow in ionic ones."}, "notes": ["Coordinates of k are in the reciprocal axes of the conventional cell."], "structure": {"cell": {"a": 8.155, "b": 3.775, "c": 12.082}, "sites": [["Y", "2a", 0, 0, 0], ["Y", "2b", 0.5, 0, 0.0175], ["Y", "4c", 0.2358, 0, 0.6865], ["O", "2a", 0, 0, 0.5925], ["O", "2b", 0.5, 0, 0.6198], ["O", "4c", 0.2449, 0, 0.0854], ["S", "2a", 0, 0, 0.3172], ["S", "4c", 0.3683, 0, 0.3521]], "relaxed_in": "r²SCAN", "starting_structure": "a calculated one, made by putting other elements into a structure from the Materials Project or the Crystallography Open Database and relaxing it with the learned potential PET-OMat"}, "values": {"band_gap_eV": 3.09, "gap_type": "direct", "valence_top_at": "zone-boundary point k = (0.5, 0, 0)", "conduction_bottom_at": "zone-boundary point k = (0.5, 0, 0)", "least_direct_gap_eV": 3.09, "band_gap_with_spin_orbit_eV": 3.09}, "ground_state": {"method": "r²SCAN", "program": "dft", "energy_above_hull_meV_per_atom": 27, "band_gap_eV": 2.42, "magnetic_order": "none"}, "notes_on_the_results": {"notes": ["Spin–orbit coupling doesn't change the gap in r²SCAN on this structure, and so is taken not to change HSE06's."]}, "run_times": {"this_property": ["HSE06 single point with band energies (11 atoms, 48 k-points, bands at 3 k-points): 18 s on 16 vCPUs (Intel Xeon 6975P-C).", "r²SCAN+SOC single point with band energies (11 atoms, 48 k-points, with a search for the band edges over many further k-points): 34 s on 16 vCPUs (AMD EPYC).", "Together these used 14 vCPU-minutes.", "Of these, the runs added for a study of the band edges with spin–orbit coupling (methods run: r²SCAN+SOC) used 9.1 vCPU-minutes.", "A calculation may also rest on runs that weren't added for it."]}}